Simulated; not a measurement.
{"formula": "Ba3CaIr2O9", "space_group": "C2/c", "property": "a calculation that gave no result", "of": {"calculation": "the phonons' Boltzmann equation", "settings": {"functional": "r2SCAN", "temperature": 300, "grain": 100}}, "method": {"name": "the phonons' Boltzmann equation, for the crystal as relaxed in r²SCAN", "program": "dft"}, "notes": ["The remaining notes are on the crystal's structure and ground state.", "The crystal's structure is within 0.1 Å of space group P6_3/mmc.", "Without a U, r²SCAN can turn an insulating oxide or halide with moments into a metal.", "The magnetic orders were compared without spin–orbit coupling, which is strong on Ir, and can change which is lowest.", "r²SCAN can give a metal moments that are too large, or that the real one lacks, and can choose the wrong order."], "caution": "The crystal's structure or ground state is in some doubt; see the notes after the results.", "structure": {"cell": {"a": 5.895, "b": 10.217, "c": 14.572, "beta": 90.3}, "sites": [["Ba", "4e", 0, -0.0001, 0.25], ["Ba", "8f", 0.001, 0.3333, 0.5863], ["Ca", "4a", 0, 0, 0], ["Ir", "8f", 0.0022, 0.3332, 0.1638], ["O", "4e", 0, 0.4886, 0.25], ["O", "8f", 0.0041, 0.1795, 0.0882], ["O", "8f", 0.2268, 0.4103, 0.4131], ["O", "8f", 0.2334, 0.2554, 0.2515], ["O", "8f", 0.2354, 0.4104, 0.09]], "relaxed_in": "r²SCAN", "starting_structure": "a calculated one from the Materials Project"}, "ground_state": {"method": "r²SCAN", "program": "dft", "energy_above_hull_meV_per_atom": 8, "magnetic_order": "antiferromagnetic"}, "notes_on_the_results": {"notes": ["The conductivity isn't settled, since in 2 of the first 2 pairs of displaced supercells the electrons settled with other magnetic moments than the crystal's at rest. The supercells have other k-points and another smearing than the ground state, which can change a metal's moments too.", "The remaining notes are on the crystal's structure and ground state.", "Another structure of this formula, one from the Materials Project in space group P-3m1, lies 5 meV per atom below the crystal.", "In its magnetic order, a distortion strains the crystal by up to 0.5% and shifts atoms by up to 0.06 Å, which is averaged out in the structure that is given.", "Spin–orbit coupling takes the ground state's density of states at the Fermi level from 0.22 to 0.52 per eV per atom. So large a change may come from a sharp peak, and is then unreliable.", "By the formula's charges, its Ir has four 5d electrons, and in an octahedron spin–orbit coupling usually leaves such an ion with no moment (J = 0). So the real crystal may well have no moments on Ir, and no order of them. In our tests K₂OsBr₆ and Ba₂YIrO₆ kept their moments even with the coupling, though both are really non-magnetic (Warzanowski et al., doi:10.1103/PhysRevB.108.125120, 2023; and Hammerath et al., arXiv:1707.06027, 2017)."]}, "run_times": {"this_calculation": ["Drawing of randomly displaced supercells: 5 s on 4 vCPUs (AMD EPYC).", "r²SCAN single point, 4 runs (spin-polarised): from 8.2 min (180 atoms, 12 k-points) to 21 min (300 atoms, 2×2×2 k-mesh) on 16 vCPUs (AMD EPYC), summing to 61 min.", "Together these used 16 vCPU-hours."]}}